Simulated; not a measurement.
{"formula": "KPuO2", "space_group": "R-3m", "property": "effective masses", "method": {"name": "r²SCAN without spin–orbit coupling or phonons, as the bare bands' conductivity masses, averaged over each edge's carriers at 300 K", "program": "The DFT code and BoltzTraP2 26.3.1", "known_error": "We have no test on magnets or on bands as narrow as its electrons', whose masses depend strongly on the functional, and whose real carriers often hop as small polarons."}, "notes": ["A carrier's mass is the harmonic mean over directions.", "The distance to the next band is the least at one k-point, among the states within 0.1 eV of the edge.", "The masses are averaged over magnetic domains.", "A density-of-states mass is that of one band with both spins which would hold as many carriers.", "The moments are held in their order, which a real crystal may have lost at 300 K. Another order, even of nearly the same energy, can halve or double a heavy mass.", "In reality an actinide's 5f bands are much changed by spin–orbit coupling and by correlation, which are left out, so the figures for any edge that is made of them are only a rough guide.", "Coordinates of k are in the reciprocal axes of the conventional cell.", "The remaining notes are on the crystal's structure and ground state.", "A partly filled 5f shell has several states in r²SCAN, and a calculation can end in one that is up to 0.1 eV per atom above the lowest, with another gap and another ranking of the magnetic orders.", "r²SCAN puts the filled 5f levels of plutonium too high and the empty ones too low, so the real gap may be much wider than r²SCAN's, as it was by 1.5 to 2 eV in our tests of three dioxides.", "r²SCAN can choose the wrong magnetic order, or give one to a crystal that really has none."], "caution": "Some of these results are doubtful; see the notes after them.", "structure": {"cell": {"a": 3.6, "c": 18.582}, "sites": [["K", "3a", 0, 0, 0], ["Pu", "3b", 0, 0, 0.5], ["O", "6c", 0, 0, 0.2302]], "relaxed_in": "r²SCAN", "starting_structure": "a calculated one from the Alexandria database"}, "values": {"electron_mass_mₑ": 7.4, "electron_masses_by_direction_mₑ": {"in the ab plane": 5.8, "along c": 16}, "electron_density_of_states_mass_mₑ": 11, "effective_density_of_conduction_states_at_300_K_per_cm3": 8.7e+20, "conduction_bottom_at": "near k = (0.34, 0.34, 0)", "distance_to_the_next_conduction_band_of_its_spin_eV": 0.16, "distance_to_the_conduction_bottom_of_the_other_spin_eV": 0.59, "hole_mass_mₑ": 1.4, "hole_masses_by_direction_mₑ": {"in the ab plane": 0.94, "along c": 34}, "hole_density_of_states_mass_mₑ": 1.5, "effective_density_of_valence_states_at_300_K_per_cm3": 4.5e+19, "valence_top_at": "Γ", "distance_to_the_next_valence_band_of_its_spin_eV": 0.49, "distance_to_the_valence_top_of_the_other_spin_eV": "over 3"}, "ground_state": {"method": "r²SCAN", "program": "dft", "energy_above_hull_meV_per_atom": 0, "magnetic_order": "ferromagnetic", "kind_of_order_is_decided_in_this_method": false}, "notes_on_the_results": {"notes": ["Holes, whose edge lies at Γ: 0.94 mₑ in the ab plane and 33.5 along c, with a harmonic mean of 1.40. Their density-of-states mass, that of one band with both spins which would hold as many carriers as all their valleys do, is 1.48 mₑ. At the edge's own wavevector, the next band of its spin lies 0.60 eV lower. Among the states within 0.1 eV of the edge, that vertical distance falls to about 0.49 eV. The other spin's edge lies about 3.70 eV lower.", "HSE06 puts the conduction bottom at Γ, so the electrons' masses may differ from these.", "The gap of these bands, 0.37 eV, is well under HSE06's, 1.67, so their edges may be other states than the real ones, or have other shapes.", "The remaining notes are on the crystal's structure and ground state.", "The ground state's moments on plutonium are the spins alone, without the orbital moments that spin–orbit coupling brings. The real moments on plutonium, and their order, may be quite different, or they may vanish.", "The magnetic order is undecided, since the lowest states are too close to rank with confidence.", "A distortion to a lower symmetry strains the crystal by up to 0.9%, which is averaged out in the structure that is given."]}, "run_times": {"this_property": ["r²SCAN single point with band energies, 2 runs (4 atoms, 576 k-points, spin-polarised): 85 s (bands at 1 k-point) and 97 s (bands at 216 k-points) on 4 vCPUs (Intel Xeon).", "r²SCAN single point with band energies, 4 runs (4 atoms, 576 k-points, spin-polarised): from 12 s to 38 s (both of those: bands at 320 k-points) on 16 vCPUs, summing to 1.8 min.", "BoltzTraP2, band interpolation and Boltzmann transport (4 atoms, 5 bands, 750 irreducible k-points): 22 s on 4 vCPUs (AMD EPYC).", "Together these used 42 vCPU-minutes."]}}